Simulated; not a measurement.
{"material": "amorphous Zn₀.₉Zr₀.₁O₁.₁ on GaN", "family": "amorphous insulators on GaN and silicon carbide", "design": {"channel": "GaN", "host": "Zn", "guest": "Zr", "share": 0.1, "nitrogen": 0}, "what": "one cell of amorphous Zn₀.₉Zr₀.₁O₁.₁", "formula": "Zn58Zr6O70", "method": "Quenched from the melt with the learned potential PET-MAD, which also gave the vibrations, and relaxed with its cell in r²SCAN (our DFT code). The gap with vibrations is from one snapshot, so its difference from the gap at rest is noisy. A gap is at Γ. It passes over one filled level for every 20 anions, and up to as many empty ones that are spread over fewer than ten atoms. The optical permittivity is from r²SCAN in VASP.", "check_against_measurements": {"summary": "Barriers for holes were compared with 18 photoemission values from three groups, mostly of simple oxides on GaN. A change of insulator within one group's values was 0.63 eV off, against 1.03 eV for predicting no change, but among the metal oxides alone it was hardly better than predicting no change. Barriers for electrons failed the same check (1.6 eV off, no better than no change), and oxynitrides, the interface's own dipole and the other properties are unchecked.", "properties": {"barrier for holes": {"bar": "missed, with an error in a change of 0.63 eV, where 0.5 was allowed and predicting no change gives 1.03", "least_change_taken_as_resolved": "0.65 eV"}}, "failed": {"barrier for electrons": "an error in a change of 1.63 eV, against a bar of 0.50 and 1.60 for predicting no change"}}, "known_limit": "Against 12 measured cases on GaN and SiC, ten of this method's conduction edges were within about 0.8 eV, as often high as low. MgO's was about 3 eV too low, and that of an oxide of Al and Ti 1.5 eV too high. So a change in the barrier for electrons between insulators was no better than predicting none.", "caveats": ["By our own rule, a cell is partly crystallised if its cations' strongest Bragg peak is over half a perfect crystal's. Glassy ones have 0.15 to 0.4 of it, and some lie between.", "The hybrid's gaps of these glasses can miss those of real films by about 2 eV either way. Silica's is 9.9 eV against a measured 8.9 (Afanas'ev and Stesmans, 2000), and MgO's barriers on GaN are 2.3 eV for holes and 0.1 for electrons, against a measured 1.2 and 2.8 (Supardan and colleagues, 2019)."], "quench_ps": 15.0, "partly_crystallised": false, "density_g_cm3": 5.393, "optical_permittivity_zz": 4.222, "gap_ev": {"r2scan": 1.725, "hse06": 2.891, "dielectric_dependent_pbe0": 3.491, "dielectric_dependent_pbe0_with_vibrations": 3.36}, "cations": {"Zn": {"anions_around": 3.948, "median_bond_angstrom": 1.98}, "Zr": {"anions_around": 6.0, "median_bond_angstrom": 2.1}}, "largest_force_left_ev_angstrom": 0.015, "structure_from_learned_potential": {"lattice_angstrom": [[11.911, 0.0, 0.0], [0.0, 11.911, 0.0], [0.0, 0.0, 11.911]], "sites_fractional": [["Zn", 0.1227, 0.1663, 0.246], ["O", 0.7187, 0.9977, 0.2337], ["O", 0.7308, 0.029, 0.9187], ["Zn", 0.373, 0.8466, 0.2366], ["O", 0.2339, 0.3704, 0.5815], ["O", 0.0537, 0.8758, 0.7392], ["O", 0.6532, 0.8697, 0.4877], ["O", 0.1597, 0.6515, 0.7869], ["Zn", 0.9829, 0.7844, 0.4439], ["Zn", 0.7891, 0.3193, 0.15], ["O", 0.464, 0.2779, 0.693], ["O", 0.2408, 0.4742, 0.1646], ["O", 0.65, 0.2333, 0.8357], ["O", 0.4062, 0.3635, 0.0387], ["Zn", 0.6074, 0.9446, 0.3538], ["O", 0.4664, 0.0601, 0.7866], ["O", 0.3254, 0.957, 0.3578], ["Zn", 0.4113, 0.9111, 0.7816], ["Zn", 0.4094, 0.4625, 0.3864], ["O", 0.6331, 0.6516, 0.678], ["O", 0.4806, 0.5316, 0.2528], ["O", 0.0279, 0.0656, 0.9359], ["Zn", 0.6161, 0.4591, 0.1916], ["Zn", 0.3332, 0.4827, 0.658], ["Zn", 0.5884, 0.3746, 0.6377], ["Zn", 0.2817, 0.2587, 0.0731], ["Zn", 0.3862, 0.5168, 0.1159], ["Zn", 0.6126, 0.1178, 0.2014], ["O", 0.6944, 0.791, 0.0136], ["Zr", 0.8704, 0.5832, 0.2339], ["Zn", 0.2603, 0.6878, 0.4498], ["O", 0.5342, 0.0935, 0.3442], ["Zn", 0.1677, 0.1099, 0.8819], ["O", 0.3154, 0.8835, 0.6374], ["Zn", 0.2023, 0.6015, 0.2638], ["O", 0.6321, 0.2892, 0.229], ["Zn", 0.3734, 0.8793, 0.4896], ["O", 0.8217, 0.4348, 0.3242], ["O", 0.068, 0.3879, 0.3162], ["Zn", 0.7428, 0.6308, 0.0188], ["Zn", 0.7967, 0.1574, 0.8261], ["O", 0.2867, 0.8392, 0.8614], ["Zn", 0.8799, 0.8204, 0.0131], ["Zn", 0.3888, 0.0466, 0.0638], ["Zn", 0.3786, 0.2917, 0.5519], ["Zn", 0.7649, 0.2108, 0.512], ["Zn", 0.7551, 0.7402, 0.4591], ["O", 0.8877, 0.6751, 0.086], ["O", 0.3953, 0.6271, 0.6926], ["O", 0.7982, 0.5371, 0.8937], ["Zr", 0.082, 0.4217, 0.1517], ["Zn", 0.9395, 0.4472, 0.9306], ["Zn", 0.688, 0.8677, 0.8667], ["O", 0.6659, 0.9213, 0.7147], ["O", 0.9061, 0.9457, 0.118], ["O", 0.8741, 0.6877, 0.3649], ["O", 0.8652, 0.8367, 0.5602], ["Zn", 0.7073, 0.4762, 0.4272], ["O", 0.7446, 0.4113, 0.6991], ["O", 0.3631, 0.6035, 0.9778], ["Zr", 0.7713, 0.9829, 0.5957], ["Zn", 0.5366, 0.2787, 0.0745], ["Zn", 0.9476, 0.9773, 0.8169], ["O", 0.2434, 0.7576, 0.2779], ["O", 0.5448, 0.1177, 0.0529], ["O", 0.0806, 0.514, 0.9854], ["O", 0.7062, 0.5888, 0.1767], ["Zn", 0.3722, 0.2001, 0.807], ["O", 0.4206, 0.8859, 0.0814], ["Zn", 0.8965, 0.3612, 0.664], ["Zn", 0.5756, 0.2544, 0.3806], ["Zn", 0.05, 0.6611, 0.0612], ["O", 0.8673, 0.0722, 0.7087], ["Zn", 0.6119, 0.8006, 0.6332], ["Zn", 0.5096, 0.6187, 0.561], ["O", 0.6628, 0.3356, 0.4888], ["O", 0.0474, 0.593, 0.2129], ["Zn", 0.9183, 0.7797, 0.7074], ["O", 0.4679, 0.4609, 0.5485], ["O", 0.0688, 0.8091, 0.0085], ["O", 0.4229, 0.7233, 0.459], ["O", 0.4194, 0.2981, 0.3892], ["O", 0.1066, 0.0377, 0.5487], ["O", 0.9767, 0.1681, 0.3246], ["O", 0.6577, 0.1123, 0.5781], ["O", 0.2145, 0.1812, 0.7445], ["Zn", 0.9911, 0.1221, 0.4901], ["O", 0.3523, 0.1574, 0.1837], ["Zn", 0.1399, 0.8909, 0.6035], ["Zn", 0.7691, 0.578, 0.7274], ["Zn", 0.9644, 0.2022, 0.0161], ["Zn", 0.2347, 0.1072, 0.5993], ["O", 0.5601, 0.4832, 0.8402], ["Zn", 0.2194, 0.5505, 0.9045], ["O", 0.1313, 0.7614, 0.5071], ["O", 0.5376, 0.8197, 0.2638], ["O", 0.9077, 0.6246, 0.6662], ["Zn", 0.1559, 0.8992, 0.3003], ["Zn", 0.3883, 0.7673, 0.9665], ["O", 0.9157, 0.2729, 0.5307], ["Zn", 0.4184, 0.437, 0.8937], ["O", 0.2608, 0.5298, 0.4028], ["O", 0.9975, 0.9133, 0.3411], ["O", 0.0203, 0.4112, 0.752], ["Zn", 0.1283, 0.804, 0.8627], ["O", 0.6422, 0.6179, 0.4421], ["O", 0.2089, 0.211, 0.3799], ["O", 0.2808, 0.4248, 0.8111], ["Zn", 0.041, 0.5703, 0.7251], ["Zn", 0.7777, 0.035, 0.0668], ["O", 0.1124, 0.2578, 0.0944], ["O", 0.8581, 0.8385, 0.851], ["Zn", 0.2855, 0.7386, 0.7189], ["O", 0.3085, 0.144, 0.9519], ["O", 0.3803, 0.1174, 0.5373], ["Zn", 0.5335, 0.6727, 0.3296], ["O", 0.8313, 0.0599, 0.4451], ["Zr", 0.3547, 0.1315, 0.3494], ["Zr", 0.6986, 0.3865, 0.8776], ["Zn", 0.0657, 0.9597, 0.0695], ["Zn", 0.1615, 0.3357, 0.728], ["Zn", 0.5825, 0.834, 0.1106], ["Zn", 0.9321, 0.3248, 0.3716], ["O", 0.5154, 0.7956, 0.8512], ["Zn", 0.5207, 0.6402, 0.8051], ["Zr", 0.8906, 0.0263, 0.2779], ["Zn", 0.5148, 0.1192, 0.6402], ["O", 0.852, 0.1688, 0.1332], ["O", 0.8684, 0.2927, 0.9077], ["O", 0.9097, 0.4275, 0.1162], ["O", 0.1528, 0.0176, 0.1867], ["Zn", 0.1862, 0.3751, 0.4242], ["O", 0.6626, 0.3847, 0.0433], ["Zn", 0.5828, 0.0938, 0.8932]]}, "structure_after_r2scan": {"lattice_angstrom": [[12.074, 0.205, -0.076], [0.205, 11.656, -0.207], [-0.076, -0.207, 11.952]], "sites_fractional": [["Zn", 0.1233, 0.1607, 0.2409], ["O", 0.7211, 0.9973, 0.2346], ["O", 0.7304, 0.0318, 0.9205], ["Zn", 0.3718, 0.8458, 0.2332], ["O", 0.2337, 0.3762, 0.5838], ["O", 0.0482, 0.8651, 0.7331], ["O", 0.6572, 0.8711, 0.484], ["O", 0.1643, 0.6434, 0.7815], ["Zn", 0.9846, 0.7764, 0.4357], ["Zn", 0.7892, 0.3229, 0.1647], ["O", 0.4641, 0.2813, 0.69], ["O", 0.245, 0.4441, 0.159], ["O", 0.6443, 0.237, 0.8405], ["O", 0.4283, 0.3761, 0.0409], ["Zn", 0.6106, 0.9415, 0.3493], ["O", 0.4617, 0.0686, 0.7886], ["O", 0.3186, 0.9534, 0.3567], ["Zn", 0.401, 0.9211, 0.7887], ["Zn", 0.4134, 0.4602, 0.3904], ["O", 0.6333, 0.6591, 0.6796], ["O", 0.4783, 0.5351, 0.2585], ["O", 0.0323, 0.0634, 0.9341], ["Zn", 0.6121, 0.4669, 0.1877], ["Zn", 0.3413, 0.4804, 0.664], ["Zn", 0.5894, 0.3692, 0.6314], ["Zn", 0.3006, 0.2848, 0.0891], ["Zn", 0.3804, 0.5232, 0.1253], ["Zn", 0.6068, 0.1152, 0.203], ["O", 0.6918, 0.7948, 0.0087], ["Zr", 0.8702, 0.5798, 0.2245], ["Zn", 0.2697, 0.694, 0.4441], ["O", 0.5292, 0.0896, 0.3417], ["Zn", 0.1697, 0.1246, 0.8998], ["O", 0.3036, 0.8953, 0.6418], ["Zn", 0.1993, 0.5916, 0.264], ["O", 0.6229, 0.2907, 0.2299], ["Zn", 0.3716, 0.8986, 0.4978], ["O", 0.8172, 0.4263, 0.3131], ["O", 0.0654, 0.3943, 0.316], ["Zn", 0.7428, 0.6331, 0.0169], ["Zn", 0.7907, 0.1561, 0.8272], ["O", 0.2791, 0.8457, 0.8616], ["Zn", 0.8819, 0.8187, 0.0063], ["Zn", 0.3856, 0.0543, 0.0626], ["Zn", 0.37, 0.2801, 0.5563], ["Zn", 0.7678, 0.2105, 0.5053], ["Zn", 0.7594, 0.7342, 0.4591], ["O", 0.8866, 0.6766, 0.0855], ["O", 0.3967, 0.6312, 0.6978], ["O", 0.8031, 0.5375, 0.8905], ["Zr", 0.0787, 0.4123, 0.1484], ["Zn", 0.9461, 0.4415, 0.9161], ["Zn", 0.6893, 0.8697, 0.8629], ["O", 0.6671, 0.9259, 0.7125], ["O", 0.9083, 0.9456, 0.1152], ["O", 0.8763, 0.677, 0.3652], ["O", 0.8672, 0.8325, 0.5569], ["Zn", 0.707, 0.4728, 0.4188], ["O", 0.7404, 0.4054, 0.7013], ["O", 0.3507, 0.6077, 0.9876], ["Zr", 0.7727, 0.9847, 0.5943], ["Zn", 0.5529, 0.2784, 0.0684], ["Zn", 0.9504, 0.9761, 0.8161], ["O", 0.251, 0.7481, 0.2734], ["O", 0.5434, 0.1134, 0.0531], ["O", 0.0824, 0.5036, 0.9837], ["O", 0.7067, 0.5937, 0.1739], ["Zn", 0.3686, 0.2196, 0.813], ["O", 0.4163, 0.8901, 0.0824], ["Zn", 0.8942, 0.3621, 0.6655], ["Zn", 0.5692, 0.2533, 0.3797], ["Zn", 0.0484, 0.6569, 0.0598], ["O", 0.8669, 0.0708, 0.7101], ["Zn", 0.6115, 0.8067, 0.6232], ["Zn", 0.5091, 0.6219, 0.565], ["O", 0.6634, 0.335, 0.4825], ["O", 0.0511, 0.5928, 0.2082], ["Zn", 0.9132, 0.7726, 0.7032], ["O", 0.4704, 0.464, 0.5498], ["O", 0.0657, 0.802, 0.0018], ["O", 0.4262, 0.7357, 0.4678], ["O", 0.4137, 0.2929, 0.3995], ["O", 0.1134, 0.0384, 0.5478], ["O", 0.9802, 0.1633, 0.3244], ["O", 0.6593, 0.1183, 0.578], ["O", 0.2153, 0.1784, 0.7529], ["Zn", 0.9987, 0.1242, 0.4888], ["O", 0.349, 0.1623, 0.1878], ["Zn", 0.1238, 0.8863, 0.5963], ["Zn", 0.7668, 0.5763, 0.727], ["Zn", 0.9545, 0.1982, 0.019], ["Zn", 0.2455, 0.0802, 0.6213], ["O", 0.5666, 0.5001, 0.8541], ["Zn", 0.216, 0.5434, 0.9042], ["O", 0.1312, 0.752, 0.5006], ["O", 0.5365, 0.8183, 0.258], ["O", 0.9043, 0.6116, 0.6616], ["Zn", 0.1564, 0.8921, 0.2976], ["Zn", 0.3801, 0.7709, 0.9659], ["O", 0.9164, 0.276, 0.5279], ["Zn", 0.4256, 0.457, 0.902], ["O", 0.2642, 0.5284, 0.3988], ["O", 0.9997, 0.906, 0.3366], ["O", 0.0202, 0.4083, 0.7536], ["Zn", 0.1256, 0.8015, 0.8586], ["O", 0.6426, 0.6188, 0.4439], ["O", 0.2065, 0.2117, 0.377], ["O", 0.294, 0.4157, 0.8144], ["Zn", 0.0431, 0.5695, 0.7186], ["Zn", 0.773, 0.0338, 0.0701], ["O", 0.0988, 0.2459, 0.0946], ["O", 0.8581, 0.837, 0.8471], ["Zn", 0.2819, 0.7436, 0.7173], ["O", 0.3096, 0.1664, 0.9607], ["O", 0.3821, 0.1002, 0.5397], ["Zn", 0.5321, 0.6792, 0.337], ["O", 0.8358, 0.0589, 0.4471], ["Zr", 0.3505, 0.1277, 0.3493], ["Zr", 0.7007, 0.3907, 0.8816], ["Zn", 0.0653, 0.9579, 0.0662], ["Zn", 0.1633, 0.3339, 0.7241], ["Zn", 0.5768, 0.835, 0.1041], ["Zn", 0.9369, 0.3267, 0.372], ["O", 0.508, 0.8087, 0.8575], ["Zn", 0.5255, 0.6531, 0.805], ["Zr", 0.8913, 0.0241, 0.2771], ["Zn", 0.5192, 0.1178, 0.6448], ["O", 0.8478, 0.1686, 0.1373], ["O", 0.8672, 0.2909, 0.9048], ["O", 0.9119, 0.4282, 0.1161], ["O", 0.1581, 0.0066, 0.1834], ["Zn", 0.1868, 0.3786, 0.4233], ["O", 0.675, 0.3853, 0.0484], ["Zn", 0.5809, 0.094, 0.8928]]}, "run_times": ["r²SCAN and HSE06 on the channel's crystal in our DFT code (4 atoms): 11 s on 16 vCPUs (Intel Xeon).", "melt, quench and vibrations of the glass with PET-MAD, 6 runs (134 atoms): 2,871 to 3,085 s each on 4 vCPUs (AMD EPYC).", "r²SCAN relaxation of the glass in our DFT code, 6 runs (134 atoms): 192 to 820 s each on 16 vCPUs (AMD EPYC, Intel Xeon).", "levels of the glass in our DFT code, once with HSE06 and twice with dielectric-dependent PBE0, 6 runs (134 atoms): 472 to 1,155 s each on 16 vCPUs (AMD EPYC, Intel Xeon).", "melt and quench of the insulator on the channel with PET-MAD, 10 runs (318 atoms): 826 to 4,331 s each on 16 vCPUs (AMD EPYC, Intel Xeon).", "r²SCAN relaxation of the stack in our DFT code, 10 runs (408 atoms): 367 to 699 s each on 16 vCPUs (AMD EPYC, Intel Xeon)."]}